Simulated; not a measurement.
{"formula": "MgMn5Se6", "space_group": "C2/m", "property": "relaxed structure and formation energy", "method": {"name": "r²SCAN", "program": "dft", "known_error": "On compounds other than oxides and halides in our tests, it missed measured formation enthalpies by 0.06 eV per atom and volumes by 1.6% on average. Its competing phases and elements may have used any of our builds. Put on one zero, their energies agreed within 0.13 meV per atom in nine of ten, but about one magnetic run in fifty ended in another state."}, "notes": ["A learned potential took the relaxation's first steps, and DFT finished it. No distortion of lower symmetry was looked for, except any that an order of spins or orbitals brings, so the crystal may be unstable against one.", "The hull is built from a list of measured and predicted phases of these elements, in the same method. Most of those were relaxed by a learned potential and then loosely by DFT, which in a few left the potential's cell as it was.", "In our tests the cohesive energies of 22 transition metals missed by 0.4 eV per atom on average, and a compound carries its elements' errors in proportion.", "A label such as Mn1 counts that element's sites, in the structure's order.", "The formation energy is relative to hcp Mg, antiferromagnetic δ-Mn (lower in r²SCAN than its usual form) and trigonal Se.", "Our list of phases has no other structure of this formula, so none was compared.", "Its gap is called direct or indirect in the zone of the magnetic cell, which is twice as large as the crystal's primitive cell and folds its bands.", "r²SCAN can choose the wrong magnetic order, or give one to a crystal that really has none."], "caution": "Some of these results are doubtful; see the notes after them.", "values": {"formation_energy_eV_per_atom": -0.99, "energy_above_hull_meV_per_atom": 39, "cohesive_energy_eV_per_atom": 3.74, "band_gap_eV": 1.62, "gap_is_direct": false, "least_direct_gap_eV": 1.74, "density_g_per_cm3": 5.33, "volume_Å3_per_atom": 20.06, "magnetic_order": "antiferromagnetic", "kind_of_order_is_decided_in_this_method": true, "net_moment_μB_per_formula_unit": 0.0, "dimensions_of_bonding": 3, "is_polar": false, "nearest_neighbours_Å": {"Mn–Se": 2.7, "Mg–Se": 2.72}, "neighbours": {"Mg": "6 Se (4 at 2.72 and 2 at 2.73 Å) [MgSe₆ octahedron]", "Mn1": "6 Se (2 at 2.70 and 4 at 2.72 Å) [MnSe₆ octahedron]", "Mn2": "6 Se (2 at 2.71 and 4 at 2.72 Å) [MnSe₆ octahedron]", "Mn3": "6 Se (2 at 2.71 and 4 at 2.72 Å) [MnSe₆ octahedron]", "Se1": "5 Mn (1 at 2.70 and 4 at 2.72 Å) and 1 Mg at 2.73 Å", "Se2": "5 Mn (2 at 2.71 and 3 at 2.72 Å) and 1 Mg at 2.72 Å"}, "shortest_distances_of_other_pairs_Å": {"Mn–Mn": 3.83, "Mg–Mn": 3.84}, "lowest_mixture_of_other_formulas": [{"formula": "MnSe", "space_group": "F-43m", "share_of_atoms": 0.833, "formation_energy_eV_per_atom": -0.94, "structure_is_from": "the Materials Project"}, {"formula": "MgSe", "space_group": "P6_3mc", "share_of_atoms": 0.167, "formation_energy_eV_per_atom": -1.473, "structure_is_from": "the Materials Project"}], "energy_above_that_mixture_meV_per_atom": 39}, "structure": {"cell": {"a": 6.657, "b": 11.522, "c": 6.656, "beta": 109.42}, "sites": [["Mg", "2a", 0, 0, 0], ["Mn", "2d", 0, 0.5, 0.5], ["Mn", "4g", 0, 0.3337, 0], ["Mn", "4h", 0, 0.1671, 0.5], ["Se", "4i", 0.2509, 0, 0.7484], ["Se", "8j", 0.2496, 0.3327, 0.7501]], "relaxed_in": "r²SCAN", "before_relaxation": {"source": "a calculated one from the Alexandria database", "space_group": "C2/m", "cell": {"a": 6.662, "b": 11.529, "c": 6.663, "beta": 109.61}, "sites": [["Mg", "2a", 0, 0, 0], ["Mn", "2d", 0, 0.5, 0.5], ["Mn", "4g", 0, 0.333, 0], ["Mn", "4h", 0, 0.1653, 0.5], ["Se", "4i", 0.2523, 0, 0.7504], ["Se", "8j", 0.2483, 0.3323, 0.748]]}}, "notes_on_the_results": {"notes": ["Through its 6 Se, Mg shares edges with 12 Mn, and corners with 6 Mn. Through their 6 Se, Mn1 and Mn3 each share edges with 2 Mg and 10 Mn, and corners with 2 Mg and 4 Mn (Mn–Se–Mn 179 to 180°). Through its 6 Se, Mn2 shares edges with 3 Mg and 9 Mn, and corners with 6 Mn (Mn–Se–Mn 179 to 180°).", "The MnSe in the mixture lies 40 meV per atom below its usual form, which is in space group Fm-3m (COD 1541251).", "The MgSe in the mixture lies 11 meV per atom below a measured form, which is in space group Fm-3m (COD 9008673).", "In its magnetic order, a distortion shifts atoms by up to 0.02 Å, which is averaged out in the structure that is given.", "Without a U, the gap in r²SCAN of a compound with moments on an open d shell can be several times too narrow."]}, "run_times": {"relaxation_and_ground_state": ["The learned potential PET-OMat, first guess at the structure, which DFT may not use (12 atoms): 9 s on 4 vCPUs (AMD EPYC).", "r²SCAN single point, 11 runs (12 atoms, spin-polarised): from 17 s (36 k-points) to 30 s (84 k-points, light settings) on 4 vCPUs, summing to 4.6 min.", "r²SCAN single point, 29 runs (spin-polarised): from 7 s (12 atoms, 96 k-points, light settings) to 25 s (24 atoms, 90 k-points) on 16 vCPUs (AMD EPYC), summing to 8.8 min.", "r²SCAN relaxation, 4 runs (spin-polarised, 5 steps): from 11 s (24 atoms, 18 k-points) to 32 s (12 atoms, 192 k-points) on 16 vCPUs (AMD EPYC), summing to 80 s.", "r²SCAN single point with band energies, 2 runs (24 atoms, 90 k-points, spin-polarised): 62 s (bands at 30 k-points) and 97 s (bands at 91 k-points) on 16 vCPUs (AMD EPYC).", "Together these used 3.7 vCPU-hours."]}}